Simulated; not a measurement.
{"formula": "Sc5Ge4", "space_group": "Pnma", "property": "dilute substitutional solute", "of": {"solute": "Ga"}, "method": {"name": "r²SCAN supercell, relaxed in a fixed cell and corrected for its strain", "program": "dft", "known_error": "In pure non-magnetic metals, plain r²SCAN missed 22 measured heats of solution by 0.13 eV on average and up to 0.5, 32 changes of volume by 0.6 Å³ and up to 3.8, with transition metals' the worst, and 18 bindings with a vacancy by 0.07 eV and up to 0.2, and all three heats at saturation were 0.3 to 0.7 eV too high; no compound was checked."}, "notes": ["One atom of Ga took the place of one of Ge or Sc in a supercell of 72 atoms that repeats every 10.2 Å, and the atoms were relaxed in the fixed cell. Each of six unlike sites was calculated.", "An element's sites are numbered in the order in which the structure lists them."], "values": {"replaces": "Ge", "site": ["Ge", "4c", 0.3406, 0.25, 0.6412], "heat_of_solution_from_its_element_eV": -0.27, "chemical_potential_of_the_replaced_atom_for_that_heat_from_its_element_eV": -0.87, "heat_of_solution_at_saturation_eV": 0.43, "change_of_volume_Å3_per_solute_atom": 0.6}, "structure": {"cell": {"a": 7.162, "b": 13.773, "c": 7.228}, "sites": [["Sc", "4c", 0.2128, 0.25, 0.0025], ["Sc", "8d", 0.0332, 0.1009, 0.6762], ["Sc", "8d", 0.1204, 0.6191, 0.8384], ["Ge", "4c", 0.08, 0.25, 0.3801], ["Ge", "4c", 0.3406, 0.25, 0.6412], ["Ge", "8d", 0.2199, 0.0434, 0.0312]], "relaxed_in": "r²SCAN", "starting_structure": "a calculated one from the Materials Project"}, "ground_state": {"method": "r²SCAN", "program": "dft", "energy_above_hull_meV_per_atom": 0, "magnetic_order": "none"}, "notes_on_the_results": {"notes": ["Its heat of solution on Ge2 is −0.27 eV, counted from α-Ga (space group Cmce), so dissolving it gives off heat. That is for the growth of the host that favours the solute most, with a chemical potential, counted from the element at 0 K, of −0.87 eV for Ge, in equilibrium with solid Sc₄Ge₃ from OQMD. The heat would be −0.21 eV on Ge1, −0.03 eV on Ge3, 0.66 eV on Sc1, 1.05 eV on Sc2 and 1.12 eV on Sc3, in the growth that favours each. So those differences needn't be site preferences. The Ga prefers the site of Ge2 to that of Sc1 by 1.14 eV where the host is grown poorest in Ge, and the site of Ge2 to that of Sc1 by 0.67 eV where it is poorest in Sc. At saturation the heat on Ge2 is 0.43 eV, with chemical potentials, counted from the elements at 0 K, of −0.70 eV for Ga and −0.87 eV for Ge, in equilibrium with solid Sc₄Ge₃ from OQMD and solid Sc₁₁Ga₂Ge₈ (structure by analogy). That heat depends on how stable solid Sc₄Ge₃ and solid Sc₁₁Ga₂Ge₈ really are, for which only a predicted structure was used. The higher the heat at saturation, the less dissolves.", "With the Ga on Ge2, relaxing moves the nearest atoms: 1 Ge by 0.02 Å inwards; 8 Sc by 0.01 Å outwards on average. The Ga ends 0.08 Å off the site, and as nearest neighbours has 1 Ge at 2.56 Å and 8 Sc at 2.79 to 3.02 Å. By the cell's stress and the host's bulk modulus, each atom of Ga would swell the crystal by 0.6 Å³, or 3% of a mean atom's volume. This state has no moments, and no run started with one on the solute.", "On Ge1 the Ga would change the volume by +0.5 Å³, and has 1 Ge at 2.56 Å and 8 Sc at 2.77 to 3.02 Å. On Ge3 it would change the volume by −2.6 Å³, and has 8 Sc at 2.75 to 3.25 Å and 1 Ge at 2.92 Å. On Sc1 it would change the volume by −9.7 Å³, and has 6 Ge at 2.72 to 3.10 Å and 4 Sc at 3.13 to 3.21 Å.", "With the Ga on Sc2, a check fails. Of the 51 atoms over 5.0 Å away, it moves 51 by more than the 0.5 Å that is allowed. The largest such move is Sc's 0.71 Å, so the supercell may be too small for it, or the crystal unstable. That bears only on a much dearer site's figure.", "No site between the atoms was calculated. Each cell was relaxed again after the Ga had been pushed 0.3 Å off its place, so that no symmetry could hold it. That gained no more than 0.02 eV. A lower form may still have been missed. Zero-point motion and the entropy of vibrations are left out."]}, "run_times": {"this_property": ["Choice of a supercell: 2 s on 16 vCPUs (AMD EPYC).", "r²SCAN single point (36 atoms, 216 k-points): 61 s on 16 vCPUs (AMD EPYC).", "r²SCAN single point, 15 runs: from 40 s (36 atoms, 216 k-points) to 6.7 min (72 atoms, 108 k-points) on 16 vCPUs (AMD EPYC), summing to 57 min.", "r²SCAN relaxation in a fixed cell, 18 runs (72 atoms, 16 k-points): from 48 s (4 steps) to 3.3 min (9 steps) on 16 vCPUs (AMD EPYC), summing to 33 min.", "Together these used 24 vCPU-hours.", "Its runs, timed or not, include those on the perfect crystal, but not any shared ones behind its elements' energies and its competing phases."]}}